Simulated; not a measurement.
{"formula": "Fr4NpO5", "space_group": "I4", "property": "relaxed structure and formation energy", "method": {"name": "r²SCAN+rVV10", "program": "dft", "known_error": "On compounds of Pa to Cm in our tests, with or without rVV10, it missed over 50 measured formation enthalpies by 0.07 to 0.08 eV per atom and 147 volumes by 2.2% on average."}, "notes": ["DFT took every step of the relaxation. No distortion of lower symmetry was looked for, except any that an order of spins or orbitals brings, so the crystal may be unstable against one.", "The values with spin–orbit coupling rest on a further run, with no atom moved and the spins started along c. All the others leave it out. With Pa to Cm we haven't tested the coupling's effect on the formation energy against measurement, and it can differ much between functionals and between programs.", "The hull is built from a list of measured and predicted phases of these elements, in the same method. Most of those were relaxed by a learned potential and then loosely by DFT, which in a few left the potential's cell as it was.", "A label such as O1 counts that element's sites, in the structure's order.", "The formation energy is relative to bcc Fr (a calculated form, as the solid has never been made), α-Np and O₂ molecules.", "Nearly all the compounds of Fr from which the hull is built are copies of like elements' compounds, so a missing competing phase is likelier than usual.", "A partly filled 5f shell has several states in r²SCAN, and a calculation can end in one that is up to 0.1 eV per atom above the lowest, with another gap and another ranking of the magnetic orders.", "The moments on neptunium are the spins alone, without the orbital moment, which opposes the spin and is usually as large or larger. The real moments on neptunium, and their order, may be quite different, or they may vanish.", "Francium and neptunium have no stable isotopes, so this crystal is radioactive.", "Its gap is called direct or indirect in the zone of the magnetic cell, which is twice as large as the crystal's primitive cell and folds its bands. r²SCAN puts the filled 5f levels of neptunium too high and the empty ones too low, so the real gap may be much wider than r²SCAN's, as it was by 1.5 to 2 eV in our tests of three dioxides.", "With spin–orbit coupling a gap in r²SCAN+rVV10 is usually too narrow, so it needn't be nearer the real one than the gap without.", "r²SCAN+rVV10 can choose the wrong magnetic order, or give one to a crystal that really has none."], "caution": "Some of these results are doubtful; see the notes after them.", "values": {"formation_energy_eV_per_atom": -2.25, "energy_above_hull_meV_per_atom": 0, "band_gap_eV": 1.61, "gap_is_direct": true, "least_direct_gap_eV": 1.61, "density_g_per_cm3": 8.11, "volume_Å3_per_atom": 24.74, "magnetic_order": "antiferromagnetic", "kind_of_order_is_decided_in_this_method": false, "net_moment_μB_per_formula_unit": 0.0, "formation_energy_with_spin_orbit_eV_per_atom": -2.28, "band_gap_with_spin_orbit_eV": 1.37, "dimensions_of_bonding": 3, "is_polar": true, "nearest_neighbours_Å": {"Np–O": 2.0, "Fr–O": 2.99}, "neighbours": {"Fr": "6 O (5 at 2.99 to 3.13 and 1 at 3.77 Å) [3 more O at 4.51 to 4.64 Å]", "Np": "5 O (4 at 2.00 and 1 at 2.09 Å) [NpO₅ square pyramid]", "O1": "1 Np at 2.09 Å and 4 Fr at 2.99 Å", "O2": "1 Np at 2.00 Å and 5 Fr (4 at 3.02 to 3.13 and 1 at 3.77 Å)"}, "lowest_mixture_of_other_formulas": [{"formula": "Fr5NpO6", "space_group": "C2/m", "share_of_atoms": 0.545, "formation_energy_eV_per_atom": -2.145, "structure_is_by_analogy": true}, {"formula": "Fr2NpO4", "space_group": "I4/mmm", "share_of_atoms": 0.382, "formation_energy_eV_per_atom": -2.694, "structure_is_by_analogy": true}, {"formula": "Fr7O", "space_group": "P-6m2", "share_of_atoms": 0.073, "formation_energy_eV_per_atom": -0.434, "structure_is_by_analogy": true}], "energy_above_that_mixture_meV_per_atom": -20}, "structure": {"cell": {"a": 9.178, "c": 5.875}, "sites": [["Fr", "8c", 0.095, 0.3012, 0], ["Np", "2a", 0, 0, 0.4804], ["O", "2a", 0, 0, 0.1255], ["O", "8c", 0.0759, 0.2035, 0.4978]], "relaxed_in": "r²SCAN+rVV10", "before_relaxation": {"source": "a guess, made by putting other elements into another crystal's structure, with its cell estimated from like compounds, by learned potentials and a fit to DFT's volumes", "space_group": "I4", "cell": {"a": 9.282, "c": 5.989}, "sites": [["Fr", "8c", 0.0973, 0.3006, 0], ["Np", "2a", 0, 0, 0.4759], ["O", "2a", 0, 0, 0.1219], ["O", "8c", 0.0719, 0.2084, 0.4998]]}}, "notes_on_the_results": {"notes": ["The lowest orders that were compared lie within 1 meV per magnetic atom of each other, so in this method the crystal would order only below about 10 K, if at all, unless other pairs of spins couple more strongly.", "Another structure of this formula, one built by analogy with a form of Na₄NpO₅, in space group I4/m, lies 36 meV per atom above the crystal.", "The relaxed crystal is itself among the listed phases, one built by analogy with a form of Cs₄NpO₅.", "The magnetic order is undecided, since the lowest states are too close to rank with confidence.", "The gap depends on the order: in r²SCAN+rVV10 and on the same k-points, another state, with a net moment of 1.0 μB per formula unit, has a gap that is 0.14 eV narrower."]}, "run_times": {"relaxation_and_ground_state": ["r²SCAN+rVV10 single point, 5 runs: from 18 s (10 atoms, 32 k-points, light settings) to 1.7 min (10 atoms, 32 k-points, spin-polarised) on 4 vCPUs (Intel Xeon), summing to 3.7 min.", "r²SCAN+rVV10 single point, 8 runs (spin-polarised): from 23 s (20 atoms, 16 k-points, light settings) to 4.5 min (20 atoms, 96 k-points) on 16 vCPUs (Intel Xeon), summing to 9.1 min.", "r²SCAN+rVV10 relaxation (10 atoms, 32 k-points, spin-polarised, 6 steps): 1.7 min on 16 vCPUs (Intel Xeon).", "r²SCAN+rVV10 single point with band energies, 3 runs (20 atoms, spin-polarised): from 73 s (18 k-points, bands at 13 k-points) to 3.9 min (96 k-points, bands at 90 k-points) on 16 vCPUs (Intel Xeon), summing to 8.0 min.", "r²SCAN+rVV10+SOC single point with band energies, 2 runs (20 atoms, 18 k-points): 5.5 min (bands at 13 k-points) and 68 min (with a search for the band edges over many further k-points) on 16 vCPUs (Intel Xeon).", "Together these used 25 vCPU-hours."]}}